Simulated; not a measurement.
{"formula": "NaGdTe2", "space_group": "R-3m", "property": "electric field gradients and quadrupole couplings", "method": {"name": "r²SCAN+rVV10", "program": "dft", "known_error": "In our tests on 74 crystals, none a known magnet or with a U, 83 quadrupole couplings lay typically 10% from the measured ones, but small ones can be far off, and in four salts with nearly degenerate d orbitals Fe's Mössbauer splittings were mostly 1.6 to 3 times too large."}, "notes": ["The gradients are for atoms at rest. Vzz is the tensor's principal value of largest size. A coupling is the size of eQVzz/h, for the isotope's tabulated quadrupole moment Q (Stone, IAEA, INDC(NDS)-0833, 2021).", "Spin–orbit coupling is left out, which can move the gradients at and beside Gd and Te. In our tests it moved some heavy elements' by next to nothing, and Bi's in Bi₂Se₃ by over half.", "The gradient at Gd is less sure than the known error says: in our tests on three metals, Gd's was 0.4 to 1.6 times the measured one.", "The gradients are those of the magnetic state, whose order, uneven filling of the orbitals or slight distortion can give a site a gradient or an asymmetry that the structure's symmetry forbids. Where it makes a site's atoms differ, the largest is given. An NQR line leaves out the hyperfine field of that order, which would split it.", "The remaining notes are on the crystal's structure and ground state.", "The gap in r²SCAN+rVV10 is typically 20 to 30% too narrow, by our tests.", "With spin–orbit coupling a gap in r²SCAN+rVV10 is usually too narrow, so it needn't be nearer the real one than the gap without.", "r²SCAN+rVV10 can choose the wrong magnetic order, or give one to a crystal that really has none."], "structure": {"cell": {"a": 4.438, "c": 22.241}, "sites": [["Na", "3a", 0, 0, 0], ["Gd", "3b", 0, 0, 0.5], ["Te", "6c", 0, 0, 0.2459]], "relaxed_in": "r²SCAN+rVV10", "starting_structure": "a calculated one from the Alexandria database"}, "values": {"sites": {"Na": {"Vzz_1e21_V_per_m2": -0.038, "asymmetry": 0.02, "Vzz_axis": "along c", "isotope": "23Na", "quadrupole_coupling_size_MHz": 0.095, "highest_NQR_line_MHz": 0.047}, "Gd": {"Vzz_1e21_V_per_m2": 0.071, "asymmetry": 0.73, "isotope": "155Gd", "quadrupole_coupling_size_MHz": 2.19, "highest_NQR_line_MHz": 1.19}, "Te": {"Vzz_1e21_V_per_m2": -0.24, "asymmetry": 0.0}}}, "ground_state": {"method": "r²SCAN+rVV10", "program": "dft", "energy_above_hull_meV_per_atom": 0, "magnetic_order": "antiferromagnetic"}, "run_times": {"this_property": ["r²SCAN+rVV10 single point with electric field gradients (8 atoms, 196 k-points, spin-polarised): 55 s on 16 vCPUs (Intel Xeon)."]}}